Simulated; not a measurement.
{"formula": "Ni3Pd2Se8", "space_group": "C2/m", "property": "plasma frequency and Fermi velocity", "method": {"name": "r²SCAN", "program": "The DFT code and BoltzTraP2 26.3.1", "known_error": "In our tests on 28 metals, its plasma frequencies missed the measured ones by 13% in the median and were mostly too high, most of all in the magnets Fe and FeSn, at 1.7 and 2.6 times the measured."}, "notes": ["BoltzTraP2 interpolated the bands from 1791 irreducible k-points. The sums over the Fermi surface are at 300 K, without spin–orbit coupling. The plasma frequency is Drude's, unscreened. All electrons are taken to have one mean free path λ, which isn't calculated. Correlations that make electrons heavier are left out."], "values": {"plasma_frequency_eV": 2.63, "rms_fermi_velocity_1e5_m_per_s": 3.32, "resistivity_times_mean_free_path_1e-16_ohm_m2": 25.9, "lowest_plasma_frequency_eV": 2.2, "highest_plasma_frequency_eV": 3.0, "resistivity_times_mean_free_path_along_best_axis_1e-16_ohm_m2": 21.1, "resistivity_times_mean_free_path_along_worst_axis_1e-16_ohm_m2": 33.8}, "structure": {"cell": {"a": 10.741, "b": 7.208, "c": 6.464, "beta": 98.38}, "sites": [["Ni", "2a", 0, 0, 0], ["Ni", "4h", 0, 0.2473, 0.5], ["Pd", "4i", 0.2846, 0, 0.9425], ["Se", "4i", 0.1161, 0, 0.3617], ["Se", "4i", 0.376, 0, 0.5955], ["Se", "8j", 0.1148, 0.2347, 0.8471]], "relaxed_in": "r²SCAN", "starting_structure": "a calculated one from the Alexandria database"}, "ground_state": {"method": "r²SCAN", "program": "dft", "energy_above_hull_meV_per_atom": 68, "magnetic_order": "none"}, "notes_on_the_results": {"notes": ["The plasma frequency is 3.00 eV at 27° from [101], 2.63 along b and 2.20 along [10−1], with a root mean square of 2.63. On their own k-mesh, these sums have 0.46 states per eV and atom at the Fermi level.", "The resistivity times λ is 21.1 × 10⁻¹⁶ Ω m² at 25° from the normal to the ab plane, 25.8 along b and 33.8 at 4° from [10−1], with a harmonic mean of 25.9."]}, "run_times": {"this_property": ["r²SCAN single point with band energies, 8 runs (13 atoms, 180 k-points): from 19 s (bands at 95 k-points) to 81 s (bands at 895 k-points) on 16 vCPUs (Intel Xeon), summing to 5.6 min.", "BoltzTraP2, band interpolation and Boltzmann transport, 4 runs (13 atoms, 6 bands): from 3 s (95 irreducible k-points) to 12 s (1,791 irreducible k-points) on 4 vCPUs (Intel Xeon), summing to 22 s.", "Together these used 92 vCPU-minutes."]}}